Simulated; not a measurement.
{"formula": "PtAu2F6", "space_group": "P2_1/c", "property": "electric field gradients and quadrupole couplings", "method": {"name": "r²SCAN+rVV10", "program": "dft", "known_error": "These runs use's own PAW data, which differ from the ground state's."}, "notes": ["The gradients are for atoms at rest. Vzz is the tensor's principal value of largest size. A coupling is the size of eQVzz/h, for the isotope's tabulated quadrupole moment Q (Stone, IAEA, INDC(NDS)-0833, 2021). A site's number counts its element's sites in the structure's order.", "Spin–orbit coupling is left out, which can move the gradients at and beside Pt and Au. In our tests it moved some heavy elements' by next to nothing, and Bi's in Bi₂Se₃ by over half."], "caution": "The crystal's structure or ground state is in some doubt; see the notes after the results.", "values": {"sites": {"Pt": {"Vzz_1e21_V_per_m2": null}, "Au": {"Vzz_1e21_V_per_m2": 7.68, "asymmetry": 0.61, "Vzz_axis": "at 81° to its shortest bond (to F)", "isotope": "197Au", "quadrupole_coupling_size_MHz": 102, "highest_NQR_line_MHz": 53.8}, "F1": {"Vzz_1e21_V_per_m2": 21.7, "asymmetry": 0.23}, "F2": {"Vzz_1e21_V_per_m2": 19.5, "asymmetry": 0.65}, "F3": {"Vzz_1e21_V_per_m2": 19.5, "asymmetry": 0.62}}}, "structure": {"cell": {"a": 5.413, "b": 5.523, "c": 8.653, "beta": 98.77}, "sites": [["Pt", "2a", 0, 0, 0], ["Au", "4e", 0.4569, 0.1961, 0.7503], ["F", "4e", 0.0222, 0.5079, 0.7249], ["F", "4e", 0.2152, 0.2135, 0.5328], ["F", "4e", 0.3064, 0.6943, 0.5302]], "relaxed_in": "r²SCAN+rVV10", "starting_structure": "a calculated one from the Alexandria database"}, "ground_state": {"method": "r²SCAN+rVV10", "program": "dft", "energy_above_hull_meV_per_atom": 66, "magnetic_order": "none"}, "notes_on_the_results": {"notes": ["In 10²¹ V/m², Vzz comes out as −16.3 (asymmetry 0.30) at Pt. That isn't given as a value, since it's what is left of large parts that cancel, on which our codes have disagreed.", "By Löwdin's projections in the DFT code, Au's d orbitals hold 9.66 electrons, and dxy + dx²−y² − (dxz + dyz)/2 − dz² is −0.03, with z along the axis of Vzz. These counts move charge from anions to cations, so they compare only between sites with like neighbours, and to about 0.03 electron. A positive imbalance makes Vzz more positive, but uneven p orbitals, which aren't counted, often outweigh it.", "The gradient at Au is less sure than the known error says. Those of linear gold(I) were 11 to 38% too small, and those of square-planar gold(III) up to 1.9 mm/s off, most of all where the measured one is near zero.", "The remaining notes are on the crystal's structure and ground state.", "The crystal's relaxation moved far from the starting structure.", "In our tests on compounds of Rh, Ir, Pd, Pt or Au with oxygen or a halogen, so narrow a gap in r²SCAN+rVV10 was typically 45 to 65% narrower than HSE06's, which may itself be too wide."]}, "run_times": {"this_property": ["r²SCAN+rVV10 single point with electric field gradients (18 atoms, 168 k-points): 28 s on 4 vCPUs (Intel Xeon).", "r²SCAN+rVV10 single point (18 atoms, 168 k-points): 17 s on 16 vCPUs (AMD EPYC).", "Together these used 6.4 vCPU-minutes."]}}